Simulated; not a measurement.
{"formula": "Ga2Se3", "space_group": "P6_122", "property": "Bader charges", "method": {"name": "r²SCAN+rVV10, with Bader's analysis of the density", "program": "our DFT code", "known_error": "In our tests on over 100 crystals, our DFT code's and VASP's mean charges of an element differed by 0.01 e in the median, and by about 0.3 e at most, in perchlorates, where our DFT code's match a calculation with all the electrons."}, "notes": ["A Bader charge is not an oxidation state: in a salt it's usually smaller, and in an alloy it also counts how the atoms share the space.", "Our own script averages the atoms' charges, and gives any maximum of the density on a bond between two like atoms of a non-metal or metalloid to those atoms.", "The remaining notes are on the crystal's structure and ground state.", "The gap in r²SCAN+rVV10 is typically 20 to 30% too narrow, by our tests."], "caution": "The crystal's structure or ground state is in some doubt; see the notes after the results.", "values": {"mean_charges_e": {"Ga": 1.08, "Se": -0.72}, "mean_basin_volumes_Å3": {"Ga": 14.5, "Se": 31.7}}, "structure": {"cell": {"a": 6.699, "c": 19.153}, "sites": [["Ga", "12c", 0.0078, 0.3139, 0.0279], ["Se", "6a", 0.6453, 0, 0], ["Se", "12c", 0.0449, 0.3512, 0.1572]], "relaxed_in": "r²SCAN+rVV10", "starting_structure": "a guess, made by putting other elements into another crystal's structure, and relaxing or resizing it with learned potentials"}, "ground_state": {"method": "r²SCAN+rVV10", "program": "our DFT code", "energy_above_hull_meV_per_atom": 34, "magnetic_order": "none"}, "notes_on_the_results": {"notes": ["The remaining notes are on the crystal's structure and ground state.", "The crystal lies 34 meV per atom above another structure of this formula, a measured one (COD 2020137) in space group Cc."]}, "run_times": {"this_property": ["Our DFT code, r²SCAN+rVV10 single point with Bader charges (30 atoms, 72 k-points): 39 s on 16 vCPUs (Intel Xeon)."]}}